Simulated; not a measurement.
{"step": "Rh(EtCp)(chd)* + O* → Rh(EtCp)* + cyclo[CH(O)CHCH2CH2CHCH]*", "abbreviations": {"EtCp": "ethylcyclopentadienyl, C7H9", "chd": "1,3-cyclohexadiene, C6H8"}, "face": "Rh(100)", "about": "Part of a network of reactions for the thermal atomic layer deposition of Rh on itself. The slab was cut from the crystal at rev-vdW-DF2's lattice (a = 3.811 Å), and is 7.6 Å thick, with its lowest 60% of atoms held. In rev-vdW-DF2 its surface energy is 14% above that of the lowest face that was tried, (111). In rev-vdW-DF2's tests of this slab with Cl, CO and an adatom, a finer k-mesh than the energies' moved an energy of adsorption by up to 0.01 eV (0.6%), a wider cell (where the site was the same) by 0.007 eV (0.4%), and more held layers by 0.02 eV (1.1%), where the percentages are of those energies' mean size.", "method": "Plane-wave PAW DFT in our DFT code. rev-vdW-DF2 made the structures and vibrations, from starts that learned potentials proposed, and r²SCAN+rVV10, optB88-vdW and RPBE are single points on those structures. optB88-vdW is close kin to rev-vdW-DF2, so their agreement shows little, and RPBE has no dispersion, so it binds large fragments too weakly. A star marks what is adsorbed. Each fragment is alone in its cell on a clean face, where a film that grows is crowded and rough. Energies are electronic, with no zero-point energy unless they say so. The slab is Rh125, with its lowest 75 atoms held, in a cell of 1.82 nm² by 30 Å, with a dipole correction. Its k-mesh is 2×2 shifted for structures and 3×3 shifted for energies, which are extrapolated from a Gaussian smearing of 0.2 eV. Each energy had a search for lower electronic states. rev-vdW-DF2's also tested for a magnet, and the other methods have spin only where it found one. Wavenumbers are with the slab held still, so by the reduced mass the stretch of a bond to one of its atoms is too low, by up to about half where that atom is much the lighter. Reactants and products are each at their lowest found, and apart, from runs that aren't among those timed here. For a metal complex that any cycle doses, a whole silane, H2, O2, O3 and N2O, that is only among the forms in which it lands from the gas. Atoms count as bonded within 1.22 times the sum of their covalent radii plus 0.1 Å, and hollows of different stacking aren't told apart.", "search": "The learned potential PET-MAD began 64 scans, and refined the lowest. Another learned potential climbed from 32 copies of the lowest tops. DFT tried 4 of the lowest paths, and a lower one may exist. Moves between sites and conformers are taken to be faster than the step. One calculator jumped between all these structures, which is the likely cause of any warning on its trajectory's energy.", "known_errors": ["Against 15 barriers of small molecules on Ru, Rh, Ir and NiAl, derived from measurements (three are those of functionals that match molecular beams, one of them RPBE), the mean absolute error was 0.41 eV (46% of the mean size) in rev-vdW-DF2, 0.50 (55%) in r²SCAN+rVV10, 0.35 (39%) in optB88-vdW and 0.16 (18%) in RPBE. On average rev-vdW-DF2 put the 7 from the gas 0.56 eV (77%) too low, the 5 splittings on the surface 0.29 eV (31%) too low and the 3 recombinations 0.28 eV (22%) too high. In rev-vdW-DF2, 29 differences between them of over 0.2 eV (0.87 on average) were 58% off, and 86% had the right sign. So rev-vdW-DF2 missed our pass mark (0.2 eV and 25%, with differences under 50% off and 85% right in sign). RPBE met it. Trends between faces are barely tested. No measured case had a halogen, a precursor or a large ligand, or was on Mo or a silicide.", "In all 26 whole reactions that were checked against tabulated enthalpies (of metal halides, carbonyls and RuO₄), all four methods put the way from the gaseous precursor to the film too far uphill, by a mean 1.6 to 1.9 eV a molecule (47% to 57% of the mean size). Their spread doesn't show this error, and how it's shared among the steps is unknown.", "A random 162 steps were searched again on PET-MAD alone, about three times as hard and from another seed. In rev-vdW-DF2 its top was over 0.1 eV lower (about 14% of a typical barrier) in 24, and that much higher in 11. Only 10 of the lower ones were converged saddles that lead to the products, and those were at most 0.5 eV lower.", "As a test of the program alone, VASP made r²SCAN+rVV10 single points on the same structures for 1099 steps of smaller fragments without spin. Its barriers differed from our DFT code's by a mean 0.004 eV (0.6% of their mean size), and by at most 0.03."], "outcome": "On the lowest proposed path DFT couldn't converge this step's saddle, so the barrier is only an estimate, which may be too high or too low. The top is no stationary point: DFT relaxed it with its reacting coordinates held where PET-MAD's path was highest, and with springs on any other bond within the adsorbate that was about to part. Its distances from the slab were held too, as a first relaxation slid away from that point or was otherwise unsound. ", "reaction_energy_eV": {"rev-vdW-DF2": -2.04, "r²SCAN+rVV10": -2.18, "optB88-vdW": -2.1, "RPBE": -1.63, "range": "0.55 eV, 28% of their mean size (0.14 eV without RPBE)", "signs": "agree"}, "in_rev-vdW-DF2": {"apart": {"Rh(EtCp)(chd)*": "C to 1 Rh (×5)", "O*": "O to 4 Rh", "Rh(EtCp)*": "Rh to 4 Rh", "cyclo[CH(O)CHCH2CH2CHCH]*": "O to 2 Rh; C to 1 Rh (×3)"}, "at_the_top": {"bonds_to_the_slab_Å": {"C9–Rh(s)": [2.23], "C10–Rh(s)": [2.13], "C12–Rh(s)": [2.1], "C14–Rh(s)": [2.09], "C16–Rh(s)": [2.18], "O32–Rh(s)": [1.95, 2.07, 2.19]}, "own_bonds_Å": {"C2–C6": 1.52, "C6–C9": 1.51, "Rh1–C10": 2.41, "C9–C10": 1.49, "Rh1–H11": 1.96, "C10–H11": 1.15, "Rh1–C12": 2.4, "C10–C12": 1.51, "Rh1–H13": 1.95, "C12–H13": 1.14, "C12–C14": 1.49, "C9–C16": 1.44, "C14–C16": 1.47, "Rh1–C18": 2.15, "Rh1–C20": 2.06, "C18–C20": 1.43, "Rh1–C22": 2.1, "C20–C22": 1.43, "C22–C24": 1.5, "C24–C27": 1.52, "Rh1–C30": 2.43, "C18–C30": 1.41, "C27–C30": 1.47}, "bader_charge_e": -0.74, "bader_charges_e": {"Rh1": 0.34, "C2": 0.01, "C6": 0.05, "C9": -0.06, "C10": -0.18, "C12": -0.17, "C14": -0.08, "C16": -0.09, "C18": -0.05, "C20": -0.07, "C22": -0.06, "C24": 0.05, "C27": 0.06, "C30": -0.1, "O32": -0.81}, "work_function_eV": {"clean": 5.37, "with_it": 4.24}, "d_band_centre_of_the_bonded_atoms_when_clean_eV": -1.69, "largest_move_of_a_slab_atom_Å": 0.2, "wavenumbers_cm-1": "71i 42i 29 46 54 64 69 89 105 116 125 153 184 202 217 240 244 293 327 388 396 424 437 444 463 505 532 542 566 582 601 648 716 722 742 751 770 801 830 844 854 864 881 895 904 911 959 961 967 986 1000 1035 1046 1051 1079 1111 1131 1140 1163 1192 1219 1235 1241 1295 1306 1307 1316 1325 1346 1356 1392 1395 1403 1411 1422 1423 1439 1447 1477 2449 2512 2724 2837 2863 2869 2881 2884 2906 2946 2970 3011 3014 3043 3081 3082 3109", "structure_Å": "Rh1 0.00 0.00 3.06; C2 4.60 -3.75 3.25; H3 5.17 -3.89 2.31; H4 5.17 -3.06 3.89; H5 4.55 -4.72 3.75; C6 3.19 -3.22 2.97; H7 2.65 -3.09 3.93; H8 2.61 -3.97 2.40; C9 3.12 -1.90 2.25; C10 1.83 -1.21 2.04; H11 0.97 -1.66 2.66; C12 2.11 0.28 1.96; H13 1.58 1.05 2.60; C14 3.59 0.42 2.01; H15 4.03 1.28 2.55; C16 4.17 -0.92 2.17; H17 5.18 -1.07 2.55; C18 -1.71 1.28 3.31; H19 -1.70 2.25 2.80; C20 -0.98 1.08 4.52; H21 -0.47 1.91 5.02; C22 -0.89 -0.28 4.95; H23 -0.23 -0.50 5.79; C24 -2.03 -1.24 4.75; H25 -1.63 -2.26 4.78; H26 -2.70 -1.17 5.63; C27 -2.84 -1.04 3.47; H28 -2.76 -1.90 2.79; H29 -3.93 -0.95 3.69; C30 -2.40 0.18 2.77; H31 -2.87 0.34 1.78; O32 -0.34 2.55 1.11; Rh(s) 3.97 -1.83 0.19; Rh(s) 1.23 -1.80 0.08; Rh(s) 1.34 0.82 0.08; Rh(s) 3.97 0.89 0.01; Rh(s) -1.44 1.00 0.05; Rh(s) -1.53 3.68 0.06; Rh(s) 1.16 3.54 0.07"}}, "notes": ["Rh(EtCp)(chd)* is taken as it lands from the gas, with no full bond from its Rh to the slab. A form with one may be much lower, and may be the one in which it lands on another face.", "Whatever has over nine atoms other than H is in a wider cell than the rest. Each energy is taken against its own cell's clean slab."], "run_times": ["a search for a fragment's poses with the learned potential PET-MAD (156 atoms): 2,866 s on 16 vCPUs (Intel Xeon).", "a search for a step's saddles with the learned potential PET-MAD (157 atoms): 11,076 s on 16 vCPUs (AMD EPYC).", "rev-vdW-DF2 search for a saddle and its ends in our DFT code, with the learned potential PET-MAD choosing the steps (157 atoms): 11,655 s on 16 vCPUs (AMD EPYC).", "rev-vdW-DF2 relaxation of a slab in our DFT code (125 atoms): 209 s on 16 vCPUs (Intel Xeon).", "a run of our DFT code that needed more memory, 2 runs (125 to 157 atoms): 232 to 249 s each on 16 vCPUs (AMD EPYC).", "rev-vdW-DF2 single point on a slab in our DFT code, with a search for lower electronic states, 2 runs (125 to 157 atoms): 753 to 1,079 s each on 32 vCPUs (Intel Xeon).", "r²SCAN+rVV10 single point on a slab in our DFT code, with a search for lower electronic states, 2 runs (125 to 157 atoms): 758 to 852 s each on 16 vCPUs (Intel Xeon).", "optB88-vdW single point on a slab in our DFT code, with a search for lower electronic states, 2 runs (125 to 157 atoms): 173 to 194 s each on 16 vCPUs (AMD EPYC).", "RPBE single point on a slab in our DFT code, with a search for lower electronic states, 2 runs (125 to 157 atoms): 144 to 250 s each on 16 vCPUs (AMD EPYC, Intel Xeon).", "rev-vdW-DF2 single point on a slab in our DFT code, with a search for lower electronic states (125 atoms): 90 s on 16 vCPUs (AMD EPYC).", "searches for saddles and their ends with a learned potential, and not DFT (157 atoms): 51 s on one shared H100.", "rev-vdW-DF2 relaxation of a held top in our DFT code, with the learned potential PET-MAD choosing the steps (157 atoms): 390 s on 16 vCPUs (AMD EPYC).", "rev-vdW-DF2 force constants of an adsorbate by finite differences in our DFT code, 6 runs (157 atoms): 1,706 to 4,166 s each on 16 vCPUs (AMD EPYC, Intel Xeon)."]}